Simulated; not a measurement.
{"formula": "PdPaBr6", "space_group": "C2/m", "property": "refractive index and optical absorption", "method": {"name": "r²SCAN+rVV10 by independent particles, moved to HSE06's gap, without excitons, local fields, phonons or spin–orbit coupling", "program": "dft", "known_error": "We have no test on magnets, and in our tests on 54 other crystals with direct gaps over 1.2 eV, it missed the refractive index measured below the gap by 3% on average."}, "notes": ["Spin–orbit coupling, which is left out, may change the gap and this spectrum.", "The onsets share the error of HSE06's gap. In our one test on a magnet of a 4d or 5d metal HSE06's gap was about 2 eV wider than the measured one, and in 44 magnetic insulators of 3d metals it missed by 0.7 eV on average.", "The remaining notes are on the crystal's structure and ground state.", "Few compounds of Pa have been made, so a missing competing phase is likelier than usual.", "Without a U, the gap in r²SCAN+rVV10 of a compound with moments on an open d shell can be several times too narrow.", "r²SCAN+rVV10 can choose the wrong magnetic order, or give one to a crystal that really has none."], "caution": "Some of these results are doubtful; see the notes after them.", "values": {"refractive_index_at_long_wavelengths": 2.31, "electronic_permittivity": 5.37, "refractive_index_at_589_nm": 2.1, "refractive_index_at_589_nm_by_polarisation": {"along c": 1.67, "along b": 2.2, "perpendicular to the bc plane": 2.45}, "birefringence_at_long_wavelengths": 0.531, "birefringence_at_589_nm": 0.788, "abbe_number": null, "onset_of_direct_absorption_at_1_per_μm_eV": 1.94, "onset_above_band_gap_eV": 0.02, "onset_of_direct_absorption_at_10_per_μm_eV": 1.94, "direct_absorption_at_589_nm_per_μm": 29, "efficiency_of_an_ideal_solar_cell_0.5_μm_thick_by_direct_absorption_percent": 23.7}, "structure": {"cell": {"a": 6.894, "b": 11.561, "c": 7.329, "beta": 121.89}, "sites": [["Pd", "2a", 0, 0, 0], ["Pa", "2c", 0, 0, 0.5], ["Br", "4i", 0.4566, 0, 0.7287], ["Br", "8j", -0.0019, 0.1684, 0.7621]], "relaxed_in": "r²SCAN+rVV10", "starting_structure": "a calculated one from the Alexandria database"}, "ground_state": {"method": "r²SCAN+rVV10", "program": "dft", "energy_above_hull_meV_per_atom": 27, "magnetic_order": "antiferromagnetic"}, "notes_on_the_results": {"notes": ["Every transition is moved up by 1.08 eV, which makes the least direct gap 1.94 eV, as in HSE06. That is also its band gap, to within 0.02 eV.", "The transition across r²SCAN+rVV10's least direct gap is weak: its Kane energy 2|p|²/m is 0.43 eV, as a mean over polarisations. No transition at that point up to 3.0 eV higher has a mean Kane energy of 1 eV. But absorption is strong just above that gap, so the transition across the least direct gap doesn't describe the edge.", "Some polarisation reaches 1 per μm at 1.94 eV, and each has done so by 2.32 eV. But they don't all reach it at once until 2.63 eV.", "Up to 9 eV, the mean ε₂, smoothed by 0.1 eV, has 5 peaks, of which the lowest in energy and the most prominent are 8.1 at 2.0 eV, 3.4 at 3.3 eV, 3.7 at 4.4 eV and 5.4 at 6.9 eV.", "Light of 589 nm lies above the direct gap, so the index there is the real part of a complex one, which we haven't tested and which can change fast with the wavelength. The mean index doesn't rise from 656 nm to 486, where it is 3.30 and 1.83, so it has no Abbe number.", "The mean indices, the absorption, its onsets and the efficiency are from n and k averaged over the three principal polarisations, whose permittivities are the eigenvalues of the complex tensor. The electronic permittivity is the mean of those eigenvalues in the static limit, and so needn't be the mean index squared. At 589 nm the three polarisations have indices of 1.67, 2.20 and 2.45, and coefficients 4πk/λ of 85, 0.80 and 0.17 per μm. The onsets that are given for single polarisations are for linear ones, which needn't be these. Where the polarisations differ much, a real film or powder can be far from their mean, depending on its grains' size and orientation. Strong transitions at lower photon energies push at least one polarisation's ε₁ near or below zero there. Local fields and those transitions' lifetimes would move and weaken that resonance, so the values at this wavelength are only rough.", "Sunlight (AM1.5G) offers 16.4 mA/cm² above the band gap of 1.92 eV, of which a film 500 nm thick on a mirror, with no reflection at its front, absorbs 15.8. With only the radiative loss of a perfect absorber with that gap, a film's efficiency would be 23.7%. That is as uncertain as the absorption near the edge.", "The shift exceeds the gap that it corrects, so the strength of the absorption near the edge is uncertain. Where that absorption is strong, the index is uncertain too, even at long wavelengths. In a magnet one shift for all transitions is crude, and those within an ion's own shell, which colour many such crystals, are missing. Local fields would lower the index and the absorption most for light polarised perpendicular to its chains. With Pa, spin–orbit coupling could lower the edge by anything from almost nothing to about 1.2 eV, and no value from this spectrum is corrected for that. If p, d or f levels of Pa form a band edge, spin–orbit coupling mixes them, which can brighten a weak or forbidden transition, though not one that parity forbids, and can shrink the spread between polarisations. r²SCAN+rVV10 misplaces the f levels of Pa, so the transitions from or to them are unreliable.", "The remaining notes are on the crystal's structure and ground state.", "The crystal's relaxation moved far from the starting structure."]}, "run_times": {"this_property": ["HSE06 single point with band energies (16 atoms, 18 k-points, bands at 5 k-points, spin-polarised): 7.3 min on 16 vCPUs (Intel Xeon).", "r²SCAN+rVV10 single point with independent-particle optics, 2 runs (16 atoms, 108 k-points, spin-polarised): 48 s (1 k-point for the optics, 60 empty bands) and 7.6 min (121 empty bands, k·p interpolation between the k-points) on 16 vCPUs.", "Together these used 4.2 vCPU-hours."]}}